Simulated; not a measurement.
{"fragment": "Mo(N(CH3)2)", "formula": "MoC2H6N", "face": "Mo(110)", "about": "Part of a network of reactions for the thermal atomic layer deposition of Mo on itself. The slab was cut from the crystal at rev-vdW-DF2's lattice (a = 3.149 Å), and is 6.7 Å thick, with its lowest 50% of atoms held. In rev-vdW-DF2's tests of this slab with Cl, CO and an adatom, a finer k-mesh than the energies' moved an energy of adsorption by up to 0.03 eV (1.5%), a wider cell (where the site was the same) by 0.02 eV (0.8%), and more held layers by 0.02 eV (0.9%), where the percentages are of those energies' mean size. ", "method": "Plane-wave PAW DFT. rev-vdW-DF2 made the structures and vibrations, from starts that learned potentials proposed, and r²SCAN+rVV10, optB88-vdW and RPBE are single points on those structures. optB88-vdW is close kin to rev-vdW-DF2, so their agreement shows little, and RPBE has no dispersion, so it binds large fragments too weakly. A star marks what is adsorbed. Each fragment is alone in its cell on a clean face, where a film that grows is crowded and rough. Energies are electronic, with no zero-point energy unless they say so. The slab is Mo64, with its lowest 32 atoms held, in a cell of 1.12 nm² by 25 Å, with a dipole correction. Its k-mesh is 2×2 shifted for structures and 3×3 for energies, which are extrapolated from a Gaussian smearing of 0.2 eV. Each energy had a search for lower electronic states. rev-vdW-DF2's also tested for a magnet, and the other methods have spin only where it found one. Free molecules and solids were relaxed in rev-vdW-DF2 too, in cells and meshes of their own, and each method has one cutoff for them and the slab. Atoms count as bonded within 1.22 times the sum of their covalent radii plus 0.1 Å, and hollows of different stacking aren't told apart. Wavenumbers are with the slab held still, so by the reduced mass the stretch of a bond to one of its atoms is too low, by up to about half where that atom is much the lighter.", "search": "The learned potential PET-MAD relaxed 56 starts, which were made by docking it at random sites. It then tried 32 changes to the lowest. Another learned potential relaxed 96 more starts. DFT relaxed 2 of the proposed structures.", "known_errors": ["Against 9 binding energies of H, O and small molecules on Ru, Rh and Ir, derived from measurements, the mean absolute error was 0.33 eV (29% of the mean size) in rev-vdW-DF2, 0.49 (43%) in r²SCAN+rVV10, 0.33 (29%) in optB88-vdW and 0.29 (25%) in RPBE. In rev-vdW-DF2, all of them were too strong. RPBE's error is mostly that of NH₃ and two alkanes, which it binds too weakly or not at all. In rev-vdW-DF2, 7 differences between them of over 0.2 eV (0.61 on average) were 25% off, and 100% had the right sign. So rev-vdW-DF2 missed our pass mark (0.2 eV and 25%, with differences under 50% off and 85% right in sign). Trends between faces are barely tested. No measured case had a halogen, a precursor or a large ligand, or was on Mo or a compound.", "In all 26 whole reactions that were checked against tabulated enthalpies (of metal halides, carbonyls and RuO₄), all four methods put the way from the gaseous precursor to the film too far uphill, by a mean 1.6 to 1.9 eV a molecule (47% to 57% of the mean size). Their spread doesn't show this error, and how it's shared among the steps is unknown.", "A random 75 early fragments were searched again, about three times as hard and from another seed. In rev-vdW-DF2 that found a state over 0.1 eV lower (3% of a mean formation energy) in 6 of them, by at most 0.8 eV. The larger ones among them had had about 50 to 65 starts on PET-MAD, where later ones have 112."], "formation_energy_eV": {"reaction": "Mo(solid) + 2 CH4(g) + NH3(g) → Mo(N(CH3)2)* + 2.5 H2(g)", "rev-vdW-DF2": 1.78, "r²SCAN+rVV10": 2.0, "optB88-vdW": 1.63, "RPBE": 2.88, "range": "1.25 eV, 60% of their mean size (0.37 eV without RPBE)", "signs": "agree"}, "in_rev-vdW-DF2": {"bonded": "Mo to 4 Mo; N to 1 Mo", "bonds_to_the_slab_Å": {"Mo1–Mo(s)": [2.41, 2.41, 2.65, 3.13], "N6–Mo(s)": [2.21]}, "own_bonds_Å": {"Mo1–N6": 2.14, "C2–N6": 1.47, "N6–C7": 1.47}, "bader_charge_e": -0.27, "bader_charges_e": {"Mo1": 0.25, "C2": 0.3, "N6": -1.09, "C7": 0.3}, "work_function_eV": {"clean": 4.84, "with_it": 4.13}, "d_band_centre_of_the_bonded_atoms_when_clean_eV": -0.21, "largest_move_of_a_slab_atom_Å": 0.21, "wavenumbers_cm-1": "67 74 109 147 151 215 226 251 262 264 407 490 899 997 1053 1099 1100 1178 1366 1388 1399 1418 1419 1431 2836 2839 2896 2898 2976 2977", "poses_and_their_eV_above_it_on_the_structures_mesh": [["Mo to 4 Mo; N to 1 Mo", 0.0], ["Mo to 3 Mo; N to 1 Mo", 0.27]], "structure_Å": "Mo1 0.00 0.00 1.86; C2 -1.42 2.46 3.11; H3 -1.26 2.29 4.19; H4 -0.53 2.95 2.70; H5 -2.28 3.16 3.00; N6 -1.69 1.20 2.41; C7 -2.80 0.52 3.11; H8 -3.74 1.10 3.00; H9 -2.58 0.42 4.19; H10 -2.96 -0.49 2.69; Mo(s) -1.68 1.19 0.19; Mo(s) -0.70 -1.43 0.05; Mo(s) 1.11 1.13 0.05; Mo(s) 2.08 -1.47 0.04"}, "run_times": ["a search for a fragment's poses with the learned potential PET-MAD (74 atoms): 136 s on 16 vCPUs (AMD EPYC).", "relaxations with a learned potential, and not DFT (74 atoms): 20 s on one shared H100.", "rev-vdW-DF2 relaxation of a slab, 3 runs (64 to 74 atoms): 29 to 264 s each on 16 vCPUs (AMD EPYC).", "rev-vdW-DF2 single point on a slab, with a search for lower electronic states, 3 runs (64 to 74 atoms): 20 to 281 s each on 16 vCPUs (AMD EPYC).", "r²SCAN+rVV10 single point on a slab, with a search for lower electronic states, 2 runs (64 to 74 atoms): 140 to 166 s each on 16 vCPUs (AMD EPYC).", "optB88-vdW single point on a slab, with a search for lower electronic states, 2 runs (64 to 74 atoms): 41 to 48 s each on 16 vCPUs (AMD EPYC).", "RPBE single point on a slab, with a search for lower electronic states, 2 runs (64 to 74 atoms): 33 to 45 s each on 16 vCPUs (AMD EPYC).", "rev-vdW-DF2 force constants of an adsorbate by finite differences in the DFT code, 2 runs (74 atoms): 414 to 444 s each on 16 vCPUs (AMD EPYC)."]}